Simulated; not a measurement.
{"material": "amorphous Zn₄₁Ga₃₂In₂₇ oxide", "nominal_atomic_percent": {"Ga": 13.94, "In": 11.76, "O": 56.43, "Zn": 17.86}, "how_its_cells_were_made": "The learned potential PET-MAD-S 1.6 cooled 6 melts of about 101 atoms (starting temperature 3000 to 3600 K) at 65 to 79 K/ps, with its pressure corrected to DFT's, to 45% of their starting temperature, and then to 300 K in a few ps. VASP, in r²SCAN+rVV10 without spin, then relaxed each glass's atoms and volume at 0 K. Springs kept the hot anions from pairing. So fast a quench leaves more disorder than a real glass has, and the composition may really crystallise or unmix.", "cell": "Number 3 of 6. One cell's values scatter about the glass's.", "atoms_in_the_cell": {"Ga": 14, "In": 12, "O": 57, "Zn": 18}, "structure": {"method": "A learned potential's quench, last relaxed in r²SCAN+rVV10 by our DFT code.", "cubic_cell_side_angstrom": 10.834, "positions_angstrom": {"Ga": [[9.89, 10.67, 8.54], [8.73, 1.18, 3.05], [3.37, 2.39, 1.51], [3.84, 1.15, 5.72], [10.74, 9.06, 3.04], [9.62, 2.65, 5.97], [1.24, 1.41, 7.3], [4.14, 4.34, 4.44], [4.83, 5.02, 10.78], [5.98, 1.39, 7.97], [2.9, 10.21, 0.53], [0.03, 5.38, 4.81], [1.94, 6.23, 2.28], [8.31, 4.91, 10.73]], "In": [[6.64, 7.58, 0.27], [8.12, 10.48, 5.7], [6.75, 3.25, 2.05], [5.56, 10.82, 2.66], [2.8, 6.98, 9.51], [4.98, 9.53, 8.36], [7.78, 0.05, 10.75], [5.19, 6.76, 2.97], [2.84, 9.29, 3.76], [7.92, 8.83, 2.8], [10.24, 7.98, 10.81], [0.2, 3.57, 1.82]], "O": [[6.33, 5.51, 6.8], [8.74, 4.12, 9.17], [1.56, 5.4, 8.46], [1.82, 6.11, 0.44], [3.54, 3.73, 0.18], [4.39, 5.59, 9.09], [0.52, 5.24, 3.03], [6.29, 7.98, 9.1], [10.26, 1.89, 7.56], [7.58, 1.42, 1.44], [9.45, 10.25, 2.1], [2.2, 2.68, 8.19], [1.05, 9.92, 0.34], [6.48, 9.18, 6.72], [3.39, 4.96, 6.06], [9.63, 1.16, 4.9], [6.29, 0.17, 9.29], [5.26, 2.93, 8.58], [9.2, 9.65, 7.2], [1.53, 7.9, 2.9], [9.05, 4.39, 1.49], [8.2, 3.76, 6.19], [5.86, 4.9, 3.86], [7.85, 2.83, 3.7], [6.53, 4.43, 0.36], [5.94, 8.65, 3.52], [4.31, 0.54, 7.43], [0.76, 7.82, 9.24], [9.02, 9.35, 9.77], [10.41, 1.72, 2.39], [2.04, 2.67, 2.7], [4.99, 2.06, 2.34], [6.72, 9.52, 1.09], [8.5, 6.71, 10.43], [9.33, 8.89, 4.43], [3.68, 7.81, 7.62], [9.1, 5.98, 4.53], [2.01, 1.43, 5.63], [7.13, 1.28, 6.59], [0.54, 3.12, 10.7], [3.43, 9.14, 9.9], [9.89, 7.71, 1.96], [4.79, 6.68, 0.82], [3.83, 9.84, 2.0], [0.74, 6.72, 5.91], [9.07, 6.79, 7.45], [3.84, 7.72, 4.73], [7.34, 0.03, 3.79], [1.08, 10.31, 3.7], [9.59, 0.97, 10.02], [0.28, 3.81, 5.72], [3.23, 1.13, 0.12], [0.85, 10.63, 8.02], [7.26, 6.83, 2.2], [4.33, 10.64, 4.59], [4.75, 2.75, 5.31], [3.44, 5.4, 3.05]], "Zn": [[9.05, 6.03, 2.54], [6.74, 2.54, 5.21], [5.41, 6.82, 7.78], [3.63, 2.23, 9.42], [4.8, 4.31, 7.37], [7.41, 5.14, 5.02], [1.65, 9.54, 9.21], [8.07, 5.05, 7.66], [5.3, 8.9, 5.32], [0.94, 1.37, 3.9], [2.74, 6.91, 6.08], [1.78, 4.39, 10.12], [10.06, 2.76, 9.35], [8.04, 8.35, 8.23], [0.09, 6.51, 7.92], [10.66, 0.51, 0.87], [1.82, 4.15, 6.97], [9.57, 7.64, 5.79]]}}, "density": {"method": "The volume that VASP's r²SCAN+rVV10 gave after the learned potential's quench.", "known_error": "It was 4% from the measured density (root mean square) in 45 oxide glasses and dense films.", "g_per_cm3": 5.8}, "thermal_conductivity": {"method": "Calculated by the harmonic theory of Allen and Feldman, in r²SCAN+rVV10 without spin, by our plane-wave PAW DFT code. That relaxed the cell's atoms again at its volume, to 0.003 eV/Å, and found its force constants by perturbation theory, at 500 eV and Γ. They were interpolated to 4×4×4 wavevectors, with the long-ranged forces of the Born charges. A mode's diffusivity sums its couplings to the others by the heat flux, and we gave that sum's delta function a Gaussian's standard deviation of 0.97 meV, which is four spacings of the lower half of the modes. The modes have Bose–Einstein statistics, and the structure is frozen at every temperature. Anharmonicity, the long free paths of sound waves, any electrons' heat and a film's interfaces are left out.", "known_error": "It usually reads low, and it failed its check on films. For about 55 bulk oxide glasses at room temperature, it gave a median 0.8 of the measured value, and 0.65 to 1.1 for eight in ten. About a quarter of those were measured as diffusivities, which we multiplied by our own heat capacities. For 19 oxide and nitride films the median was 0.8 too, but that range was 0.5 to 1.6, and it predicted the changes between one laboratory's films no better than assuming none. In–Zn and In–Ga–Zn oxides read 0.45 to 0.75, and no oxide of Hf or Zr could be checked. Other temperatures are nearly unchecked, and the cold values can be much lower still, as Si₃N₄'s was at 100 K.", "at_300_k_w_per_m_k": 0.766, "along_x_y_and_z_at_300_k_w_per_m_k": [0.804, 0.737, 0.757], "by_temperature_w_per_m_k": {"100 K": 0.455, "150 K": 0.584, "200 K": 0.669, "250 K": 0.726, "300 K": 0.766, "400 K": 0.814, "500 K": 0.84, "600 K": 0.856}}, "dielectric_response": {"method": "Perturbation theory in r²SCAN+rVV10 by our DFT code, on a shifted 2×2×2 mesh, with the ions' part from the harmonic modes at Γ. One soft mode can dominate that part in a cell.", "known_error": "These weren't themselves checked against measurements. In 356 oxide cells both constants were a median 2% above those of a method in VASP, whose static constant erred by about 25% against measured oxides. That one was 1.6 to 1.8 times too high for five of nine films with much La or Zr, and only 0.4 to 0.6 of the four highest measured constants, those of Nb₂O₅, SrTa₂O₆, LaLuO₃ and a bismuth borate.", "electronic_dielectric_constant": 4.05, "static_dielectric_constant": 15.4, "mean_born_charges_e": {"Ga": 2.88, "In": 3.2, "O": -2.05, "Zn": 2.11}}, "run_times": ["r²SCAN+rVV10 relaxation, perturbation theory with a field and Allen–Feldman sums in our DFT code (101 atoms): 640 s on 16 vCPUs (AMD EPYC)."]}